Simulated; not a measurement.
{"formula": "CuCrTeO6", "space_group": "P4_2nm", "property": "phonon spectrum", "method": {"name": "harmonic phonons by finite displacements in r²SCAN", "program": "The DFT code for the forces and phonopy 4.13 for the interpolation, with our own scripts for the force constants and sums", "known_error": "In our tests on crystals that r²SCAN makes magnetic metals, the highest optical frequency at Γ, without any longitudinal shift, was typically 4% from the measured one and at worst 19% (12 crystals), but it gave a stable ferromagnet (hcp Co) a large imaginary mode in two programs."}, "notes": ["The force constants are from frozen waves at 8 distinct wavevectors, on a superlattice that is at least 12 Å across.", "The k-mesh stands for a supercell 36 Å across, and not the 48 or more that we aim at in a metal, to keep within our limits on one calculation's memory and time.", "The electrons are smeared by 0.15 eV, which weakens any anomaly that comes from the Fermi surface.", "The sums over the modes are given whether or not the crystal survives to each temperature, and leave out anharmonicity, thermal expansion, the electrons' part and the spins' part.", "The forces are those of its calculated ferrimagnetic order at 0 K.", "The k-points can move a metal's low modes far: in our tests a denser mesh raised one by half in one metal, and made a large imaginary one real in another.", "An instability that the Fermi surface causes between the calculated wavevectors could be missed, as could a weak one to a uniform strain.", "The Debye temperature is that of a Debye spectrum with the same mean frequency, and can lie far from the usual one, which rests on the sound waves.", "The dispersion's lines are in the reciprocal axes of the conventional cell, and run from Γ up to the wave that doubles the primitive cell. A point with * is interpolated, which is least sure for the lowest branches, and can make a real mode imaginary.", "The values leave out spin–orbit coupling.", "The remaining notes are on the crystal's structure and ground state.", "r²SCAN binds monovalent Cu in oxides too weakly against divalent Cu and the metal, by about 0.1 eV for each Cu atom in our test against measurement. So it makes Cu₂O unstable against CuO and Cu, though the real one is stable.", "Without a U, r²SCAN can turn an insulating oxide or halide with moments into a metal.", "r²SCAN can give a metal moments that are too large, or that the real one lacks, and can choose the wrong order."], "caution": "Some of these results are doubtful; see the notes after them.", "values": {"has_imaginary_modes": false, "highest_frequency_cm-1": 738, "optical_frequencies_at_gamma_cm-1": [56, 122, 122, 166, 168, 168, 190, 227, 227, 239, 241, 241, 255, 268, 268, 280, 280, 300, 300, 300, 310, 311, 332, 332, 361, 371, 392, 416, 416, 472, 480, 486, 486, 486, 505, 505, 515, 569, 586, 595, 595, 603, 603, 631, 631, 642, 651, 690, 701, 730, 738], "frequencies_at_zone_boundary_cm-1": {"Z": [71, 71, 76, 76, 111, 111, 147, 147, 188, 188, 216, 216, 246, 246, 250, 250, 264, 264, 274, 274, 279, 279, 317, 317, 322, 322, 358, 358, 384, 384, 418, 418, 476, 476, 482, 482, 503, 503, 508, 508, 574, 574, 592, 592, 609, 609, 628, 628, 647, 647, 696, 696, 734, 734], "M": [116, 116, 138, 138, 147, 147, 172, 172, 188, 188, 222, 222, 233, 233, 252, 252, 269, 269, 276, 276, 277, 277, 281, 281, 331, 331, 339, 339, 362, 362, 411, 411, 476, 476, 504, 504, 513, 513, 523, 523, 526, 526, 593, 593, 607, 607, 629, 629, 631, 631, 704, 704, 732, 732], "A": [121, 121, 129, 129, 159, 159, 184, 187, 209, 209, 224, 226, 226, 233, 234, 235, 244, 244, 267, 271, 271, 272, 274, 278, 337, 337, 356, 358, 358, 358, 422, 422, 467, 480, 494, 494, 508, 517, 520, 526, 526, 537, 592, 592, 611, 611, 627, 627, 629, 632, 703, 707, 726, 736], "X": [131, 131, 141, 141, 170, 170, 179, 179, 189, 189, 197, 197, 227, 227, 232, 232, 245, 245, 271, 271, 289, 289, 311, 311, 327, 327, 337, 337, 367, 367, 394, 394, 467, 467, 488, 488, 504, 504, 521, 521, 533, 533, 596, 596, 602, 602, 619, 619, 675, 675, 715, 715, 730, 730], "R": [133, 133, 148, 148, 165, 165, 178, 178, 193, 193, 201, 201, 227, 227, 245, 245, 251, 251, 270, 270, 273, 273, 283, 283, 330, 330, 335, 335, 385, 385, 400, 400, 458, 458, 493, 493, 499, 499, 521, 521, 536, 536, 595, 595, 602, 602, 619, 619, 676, 676, 714, 714, 730, 730]}, "dispersion_cm-1": {"(ζ, 0, 0)": {"ζ = 0": [0, 0, 0, 56, 122, 122, 166, 168, 168, 190, 227, 227, 239, 241, 241, 255, 268, 268, 280, 280, 300, 300, 300, 310, 311, 332, 332, 361, 371, 392, 416, 416, 472, 480, 486, 486, 486, 505, 505, 515, 569, 586, 595, 595, 603, 603, 631, 631, 642, 651, 690, 701, 730, 738], "ζ = 1/4*": [71, 90, 100, 125, 134, 147, 159, 167, 177, 184, 214, 219, 229, 236, 254, 254, 258, 262, 273, 277, 289, 299, 304, 309, 313, 326, 335, 357, 365, 383, 397, 405, 472, 473, 485, 486, 494, 508, 512, 515, 547, 561, 593, 599, 605, 608, 613, 625, 664, 666, 702, 711, 729, 734], "ζ = 1/2": [131, 131, 141, 141, 170, 170, 179, 179, 189, 189, 197, 197, 227, 227, 232, 232, 245, 245, 271, 271, 289, 289, 311, 311, 327, 327, 337, 337, 367, 367, 394, 394, 467, 467, 488, 488, 504, 504, 521, 521, 533, 533, 596, 596, 602, 602, 619, 619, 675, 675, 715, 715, 730, 730]}, "(ζ, ζ, 0)": {"ζ = 0": [0, 0, 0, 56, 122, 122, 166, 168, 168, 190, 227, 227, 239, 241, 241, 255, 268, 268, 280, 280, 300, 300, 300, 310, 311, 332, 332, 361, 371, 392, 416, 416, 472, 480, 486, 486, 486, 505, 505, 515, 569, 586, 595, 595, 603, 603, 631, 631, 642, 651, 690, 701, 730, 738], "ζ = 1/4": [72, 98, 126, 154, 154, 164, 167, 168, 179, 183, 197, 221, 228, 229, 237, 251, 261, 262, 274, 278, 288, 291, 300, 311, 317, 322, 341, 349, 362, 377, 385, 414, 458, 482, 494, 497, 499, 508, 513, 518, 535, 553, 594, 596, 601, 606, 612, 629, 655, 669, 702, 717, 723, 738], "ζ = 1/2": [116, 116, 138, 138, 147, 147, 172, 172, 188, 188, 222, 222, 233, 233, 252, 252, 269, 269, 276, 276, 277, 277, 281, 281, 331, 331, 339, 339, 362, 362, 411, 411, 476, 476, 504, 504, 513, 513, 523, 523, 526, 526, 593, 593, 607, 607, 629, 629, 631, 631, 704, 704, 732, 732]}, "(0, 0, ζ)": {"ζ = 0": [0, 0, 0, 56, 122, 122, 166, 168, 168, 190, 227, 227, 239, 241, 241, 255, 268, 268, 280, 280, 300, 300, 300, 310, 311, 332, 332, 361, 371, 392, 416, 416, 472, 480, 486, 486, 486, 505, 505, 515, 569, 586, 595, 595, 603, 603, 631, 631, 642, 651, 690, 701, 730, 738], "ζ = 1/4*": [37, 37, 74, 76, 105, 105, 147, 179, 179, 193, 222, 222, 230, 245, 245, 254, 267, 267, 276, 276, 281, 301, 308, 308, 329, 329, 333, 365, 376, 390, 417, 417, 473, 481, 484, 484, 489, 507, 507, 512, 570, 582, 593, 593, 606, 606, 630, 630, 644, 650, 692, 700, 731, 737], "ζ = 1/2": [71, 71, 76, 76, 111, 111, 147, 147, 188, 188, 216, 216, 246, 246, 250, 250, 264, 264, 274, 274, 279, 279, 317, 317, 322, 322, 358, 358, 384, 384, 418, 418, 476, 476, 482, 482, 503, 503, 508, 508, 574, 574, 592, 592, 609, 609, 628, 628, 647, 647, 696, 696, 734, 734]}}, "density_of_states": {"bin_width_cm-1": 40, "percent_of_modes": [0, 1, 3, 6, 9, 7, 12, 8, 5, 5, 2, 3, 11, 4, 4, 8, 4, 4, 4]}, "mean_frequency_cm-1": 386, "mean_frequency_by_element_cm-1": {"Cu": 235, "Cr": 307, "Te": 240, "O": 449}, "debye_temperature_of_the_mean_frequency_K": 741, "widest_gap_cm-1": 31, "branch_groups": [{"branches": 32, "range_cm-1": [0, 423], "kinetic_energy_percent": {"O": 49, "Cu": 18, "Te": 17, "Cr": 16}}, {"branches": 18, "range_cm-1": [454, 676], "kinetic_energy_percent": {"O": 91}}, {"branches": 4, "range_cm-1": [690, 738], "kinetic_energy_percent": {"O": 97}}], "zero_point_energy_meV_per_atom": 71.9, "vibrational_free_energy_meV_per_atom": {"50 K": 72, "100 K": 71, "200 K": 64, "298 K": 51, "600 K": -26, "1000 K": -183}, "vibrational_entropy_J_per_K_mol_atoms": {"50 K": 0.6, "100 K": 3.1, "200 K": 10.1, "298 K": 16.6, "600 K": 31.3, "1000 K": 43.4}, "isochoric_heat_capacity_J_per_K_mol_atoms": {"50 K": 1.6, "100 K": 6.3, "200 K": 14.1, "298 K": 18.4, "600 K": 22.9, "1000 K": 24.2}, "isochoric_specific_heat_at_298_K_J_per_g_K": 0.49, "mean_on_site_force_constant_N_per_m": {"Cu": 237, "Cr": 332, "Te": 586, "O": 221}, "rms_displacement_along_one_axis_at_298_K_Å": {"Cu": 0.061, "Cr": 0.058, "Te": 0.052, "O": 0.079}, "rms_displacement_along_one_axis_at_0_K_Å": {"Cu": 0.036, "Cr": 0.036, "Te": 0.027, "O": 0.055}, "rms_displacement_by_axis_at_298_K_Å": {"Cu": {"c": 0.054, "perpendicular to c": 0.064}, "Cr": {"c": 0.051, "perpendicular to c": 0.061}, "Te": {"c": 0.047, "perpendicular to c": 0.055}, "O": {"c": 0.065, "perpendicular to c": 0.086}}}, "structure": {"cell": {"a": 4.536, "c": 9.013}, "sites": [["Cu", "2a", 0, 0, 0], ["Cr", "2a", 0, 0, 0.3315], ["Te", "2a", 0, 0, 0.6659], ["O", "4c", 0.191, 0.191, 0.5003], ["O", "4c", 0.1978, 0.1978, 0.827], ["O", "4c", 0.199, 0.199, 0.1691]], "relaxed_in": "r²SCAN", "starting_structure": "a calculated one from the Alexandria database"}, "ground_state": {"method": "r²SCAN", "program": "dft", "energy_above_hull_meV_per_atom": 20, "magnetic_order": "ferrimagnetic"}, "notes_on_the_results": {"notes": ["The zone's boundary is listed only where a wave doubles the cell. The softest mode there has 43% of its kinetic energy on Te, 25% on O, 17% on Cu and 15% on Cr, and moves the atoms mostly perpendicular to c.", "It's calculated as a metal, without LO–TO splitting, so if the real crystal has a gap, the top of each band of modes may be too low."]}, "run_times": {"this_property": ["r²SCAN single point, 108 runs (spin-polarised): from 28 s (18 atoms, 256 k-points) to 15 min (72 atoms, 64 k-points) on 16 vCPUs, summing to 6.9 h.", "phonopy, phonon spectrum and thermal properties from given force constants (18 atoms): 2 s on 4 vCPUs (AMD EPYC).", "phonopy, phonon density of states from given force constants (18 atoms): 2 s on 4 vCPUs (AMD EPYC).", "phonopy, phonon dispersion from given force constants (18 atoms): 1 s on 4 vCPUs (AMD EPYC).", "Together these used 111 vCPU-hours."]}}